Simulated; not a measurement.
{"formula": "Ba2YGeS5", "space_group": "Cmc2_1", "property": "Seebeck coefficient against doping and temperature", "of": {"carriers": "holes"}, "method": {"name": "Boltzmann equation at a constant relaxation time, on r²SCAN's bands with spin–orbit coupling and without rVV10", "program": "The DFT code and BoltzTraP2 26.3.1", "known_error": "In our tests on six undoped semimetals at 300 K, it had the wrong sign in four, and missed the measured coefficients by 9 to 177 μV/K. In later tests with the DFT code on ScAs and WSi₂, whose bands overlap by over 1 eV, it had the right signs, and missed their small coefficients by up to 7 μV/K. Our only test on a doped crystal whose bands overlap by over 0.1 eV in r²SCAN was Cu₃SbSe₄, which is really a semiconductor, and there it missed measured coefficients by up to 340 μV/K. Our checks add no k-points between the lines that a note describes, so a value can occasionally be off by several times what they show, above all where many bands cross near an edge, as in a supercell."}, "notes": ["Each mass is that of one parabolic band with as many holes and the same conductivity or Seebeck coefficient. Those are of the holes alone, and count the undoped crystal's own among them. The Seebeck mass is null where no such band was found.", "While one sign of carrier conducts, the coefficient depends on how the relaxation time changes with energy, and not on its length. The second set of values has scattering in proportion to the density of states, which in doped crystals missed measurements by more, nearly always falling short, and sometimes had the wrong sign. Among undoped semimetals it had the measured sign in CoSi, NbP, NbAs, TaAs and ScAs, but on r²SCAN's bands not in Fe₂VAl.", "Doping only moves the Fermi level in the static crystal's bands, which is crude at 10²¹ per cm³. Phonon drag and polarons are left out, and whether the crystal can be so doped or so heated isn't calculated."], "caution": "Some of these results are doubtful; see the notes after them.", "values": {"net_doping_per_cm3": [1e+18, 1e+19, 1e+20, 1e+21], "seebeck_coefficient_microvolt_per_K": {"300 K": [0, 0, 0, -2], "600 K": [0, 0, 0, -4], "900 K": [0, 0, 0, -6]}, "seebeck_coefficient_with_scattering_by_density_of_states_microvolt_per_K": {"300 K": [0, 0, 0, -4], "600 K": [0, 0, -1, -9], "900 K": [1, 1, -1, -13]}, "seebeck_coefficient_by_axis_microvolt_per_K": {"a": {"300 K": [0, 0, 0, -2], "600 K": [0, 0, 0, -4], "900 K": [0, 0, 0, -7]}, "b": {"300 K": [-3, -3, -2, 6], "600 K": [-6, -6, -4, 13], "900 K": [-12, -11, -8, 20]}, "c": {"300 K": [9, 9, 8, 8], "600 K": [19, 19, 18, 17], "900 K": [26, 26, 27, 27]}}, "conductivity_over_relaxation_time_1e18_per_ohm_m_s": {"300 K": [110, 110, 110, 100], "600 K": [110, 110, 110, 100], "900 K": [110, 110, 110, 100]}, "conductivity_over_relaxation_time_by_axis_1e18_per_ohm_m_s": {"a": {"300 K": [340, 340, 340, 310], "600 K": [340, 340, 340, 310], "900 K": [340, 340, 340, 310]}, "b": {"300 K": [0.19, 0.19, 0.18, 0.22], "600 K": [0.19, 0.19, 0.19, 0.22], "900 K": [0.19, 0.19, 0.19, 0.22]}, "c": {"300 K": [0.53, 0.54, 0.58, 1.2], "600 K": [0.53, 0.54, 0.58, 1.2], "900 K": [0.54, 0.54, 0.58, 1.2]}}, "undoped_seebeck_coefficient_microvolt_per_K": {"300 K": 0, "600 K": 0, "900 K": 0}, "undoped_seebeck_coefficient_with_scattering_by_density_of_states_microvolt_per_K": {"300 K": 0, "600 K": 0, "900 K": 1}, "undoped_seebeck_coefficient_by_axis_microvolt_per_K": {"a": {"300 K": 0, "600 K": 0, "900 K": 0}, "b": {"300 K": -3, "600 K": -6, "900 K": -12}, "c": {"300 K": 9, "600 K": 19, "900 K": 26}}, "undoped_conductivity_over_relaxation_time_1e18_per_ohm_m_s": {"300 K": 110, "600 K": 110, "900 K": 110}, "undoped_conductivity_over_relaxation_time_by_axis_1e18_per_ohm_m_s": {"a": {"300 K": 340, "600 K": 340, "900 K": 340}, "b": {"300 K": 0.19, "600 K": 0.19, "900 K": 0.19}, "c": {"300 K": 0.53, "600 K": 0.53, "900 K": 0.53}}, "undoped_carriers_of_each_sign_per_cm3": {"300 K": 2.1e+21, "600 K": 2.1e+21, "900 K": 2.1e+21}, "fermi_level_below_the_valence_band_top_eV": {"300 K": [1.43, 1.44, 1.5, 2.1], "600 K": [1.43, 1.44, 1.5, 2.1], "900 K": [1.43, 1.44, 1.5, 2.1]}, "conductivity_mass_in_electron_masses": {"300 K": [1.0, 1.0, 1.0, 1.3], "600 K": [1.0, 1.0, 1.0, 1.3], "900 K": [1.0, 1.0, 1.0, 1.3]}, "seebeck_mass_in_electron_masses": {"300 K": [null, null, null, null], "600 K": [null, null, null, null], "900 K": [null, null, null, null]}, "highest_power_factor_over_relaxation_time_1e10_W_per_m_K2_s": {"900 K": null}, "doping_at_that_power_factor_per_cm3": {"900 K": null}, "seebeck_coefficient_at_that_power_factor_microvolt_per_K": {"900 K": null}, "overlap_of_these_bands_eV": 3.14}, "structure": {"cell": {"a": 4.294, "b": 17.641, "c": 12.523}, "sites": [["Ba", "4a", 0, 0.1187, 0], ["Ba", "4a", 0, 0.1277, 0.3574], ["Y", "4a", 0, 0.2023, 0.6596], ["Ge", "4a", 0, 0.4472, 0.2509], ["S", "4a", 0, 0.04, 0.6753], ["S", "4a", 0, 0.2997, 0.0229], ["S", "4a", 0, 0.319, 0.309], ["S", "4a", 0, 0.3495, 0.6774], ["S", "4a", 0, 0.4983, 0.9129]], "relaxed_in": "r²SCAN+rVV10", "starting_structure": "a calculated one from the Alexandria database"}, "ground_state": {"method": "r²SCAN+rVV10", "program": "dft", "energy_above_hull_meV_per_atom": 71, "magnetic_order": "none"}, "notes_on_the_results": {"notes": ["The undoped crystal's own electrons and holes change the coefficient by 10 μV/K or more up to 10²¹ per cm³ at 300 K, up to 10²¹ at 600 K and up to 10²¹ at 900 K, and the second set's often at heavier doping and lower temperature too. Those values, of which some even have their sign reversed, hang on the overlap, and on giving electrons and holes the same relaxation time. r²SCAN can close a real gap.", "The bands have an overlap of 3.14 eV, against an overlap of 3.14 eV without spin–orbit coupling. A narrow gap or an overlap can change much with the method, and these results with it.", "The sums count the calculated bands' states within 1.2 eV of the band edges, with BoltzTraP2's limit on the Fermi function's argument (fd._FD_XMAX) set to 60. For the second set, our script finds the mean squared velocity at each energy in bins of 0.005 meV, on up to eight randomly shifted k-meshes.", "BoltzTraP2 interpolated the bands from 2,562 k-points that symmetry leaves distinct, and misses further points in and around the overlap by about 1 meV. The crystal's lattice planes lie up to 12.5 Å apart, so each k-point near a band edge was put on a line of 12 across the zone, at right angles to those planes. As a check, the sums were repeated with lines of half as many, and with a Fourier series that is smoother from one line to the next, and on a coarser mesh of the interpolated bands, each time with other random shifts. That changes the given tables of Seebeck coefficients and conductivities by 4% or less, with a coefficient's size taken as at least 86 μV/K and at most 500. Any that it changes by over 5%, or doesn't give, is null, as is an axis's coefficient wherever its conductivity is. So is any mass or power factor that rests on one, or itself changes by over 10%, or whose best doping isn't settled.", "If the real crystal has a gap, even HSE06 may leave it too narrow or closed, since the structure was relaxed without one, which can move the bonds that set it.", "The undoped values hang on the overlap, and the coefficient above all on the assumption that electrons and holes have the same relaxation time.", "The values without an axis are for grains of all orientations side by side. It can conduct under 5% as well along b and along c as it does at best, so the coefficient there is of little use, and a few carriers of the other sign can set it.", "The highest power factor is sought among the dopings of 10¹⁷ to 10²¹ per cm³ that give the coefficient the carriers' own sign, and leave the Fermi level within 0.5 eV of the overlap. At 300 and 600 K there is no such doping."]}, "run_times": {"this_property": ["r²SCAN single point (18 atoms, 24 k-points): 29 s on 4 vCPUs (Intel Xeon).", "r²SCAN single point (18 atoms, 180 k-points): 30 s on 16 vCPUs (Intel Xeon).", "r²SCAN single point with band energies (18 atoms, 120 k-points, bands at 118 k-points): 25 s on 16 vCPUs (AMD EPYC).", "r²SCAN+SOC single point with band energies, 6 runs (18 atoms, 120 k-points): from 72 s (bands at 28 k-points) to 5.2 min (bands at 125 k-points) on 16 vCPUs, summing to 19 min.", "r²SCAN+SOC single point with band energies, 8 runs (18 atoms, 120 k-points, bands at 235 k-points): 4.1 to 18 min each on 16 vCPUs (Intel Xeon), summing to 60 min.", "BoltzTraP2, band interpolation and Boltzmann transport, 4 runs (18 atoms, 46 bands): from 78 s to 3.4 min (both of those: 2,562 irreducible k-points) on 4 vCPUs (Intel Xeon), summing to 9.2 min.", "Together these used 22 vCPU-hours."]}}